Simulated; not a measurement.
{"series": "2 H at the O vacancy of amorphous SiO₂ in a stack of SiO₂ on the polar faces of GaN, by its depth at interface 1, the Ga face, (0001), of GaN under SiO₂", "what_changes": "its depth, and with it the local bonds and strain, which differ from site to site", "about": "These values are gathered from the members' own records, and the series may have further members that aren't given here. A pair of members is compared in the methods that have both. The methods disagree on it if two put it in opposite orders, each by more than any stated margin, and it's otherwise too close to tell if one is within that margin. Signs are counted likewise. A percentage is null where the mean size is within the margin. Agreement between methods doesn't show that they're right.", "quantities": [{"quantity": "the binding energy against the free atoms or radicals, in eV, with the Fermi level at mid-gap in GaN", "methods_and_checks": ["Plane-wave PAW DFT, with waves that fade out about a cutoff of 510 eV and end at 561, the one k-point (¼, ¼, ¼) and 0.01 eV of Gaussian smearing. The meta-GGA r²SCAN and the screened hybrid HSE06 each relaxed all the atoms, at a fixed lattice. The learned potential PET-MAD proposed the forms. Each defect is in its lowest held charge, and a group such as OH is whole unless a note says otherwise. A layer's band edges are calculated apart, in the same functional on a k-mesh, and lined up by the potential at its inner atoms. They are the bulk material's, and lack a thin layer's confinement, though a monolayer's are those of the lone sheet. A crystal's have r²SCAN's shift from spin–orbit coupling, which nothing else has, and a glass's lie in the tails of its bands. Against 10 measured activation energies of H₂'s reaction with dangling bonds and of the H's loss, with zero-point terms, HSE06 was 0.35 eV off on average (16% of their size). That missed our marks, but beat predicting no change between like cases. The others' mean misses were: HISS 0.36 eV (17%), r²SCAN 0.39 eV (18%). At the Si and Ge of a channel, its barriers counted from H₂ in the gas were on average 0.33 eV too low (21%), and its energies to free an H atom 0.48 eV too high (18%). Some of the measured barriers count from H₂ dissolved in the oxide, which could move that first error by 0.1 eV (6%) either way. Those are all in Si, SiGe, SiC or SiO₂, and no other material's, passivant's or step's energy was checked. r²SCAN's anharmonic X–H stretches were on average 2.6% from 12 measured ones, some of them on free surfaces. That failed our check, as it did no better between like cases than predicting no change. Against 10 measured levels of dangling bonds at Si and SiC under SiO₂, HSE06 was 0.58 eV off on average (28% of the gap). That failed our check, as it did no better between like cases than predicting no change. On Si its +1/0 levels were on average 0.31 eV too low (28%), and its 0/−1 levels 0.13 eV too high (12%). On SiC those of a C adatom over a second-layer C, which may not be the measured centre, were 2.01 eV too high (62%). On the hollow site, which was tried afterwards, its +1/0 level was 0.43 eV too low (13%), and its 0/−1 level 0.92 eV too high (28%). Against 46 measured levels of main-group defects in bulk crystals, placed in the middle of such stacks' channels, HSE06 gave a value for 43, and was 0.13 eV off on average (7% of the gap). That missed our marks, but beat predicting no change between like cases. Against 24 measured levels of transition metals placed likewise, HSE06 was 0.18 eV off on average (13% of the gap). That passed our check. Against 9 measured levels in insulators, which are less surely assigned, HSE06 gave a value for 7, and was 0.54 eV off on average (8% of the insulator's calculated gap), mostly too low. That missed our marks, but beat predicting no change between like cases. Against 36 measured valence offsets at insulators, HSE06 was 0.73 eV off on average (36% of their size), mostly too low. That missed our marks, but beat predicting no change between like cases. HSE06's isotropic hyperfine couplings were a median of 22% from 9 measured ones. That missed our marks, but beat predicting no change between like cases. For SiO₂ on the polar faces of GaN, the HSE06 barrier for holes from GaN into amorphous SiO₂, at its (0001) face, is 1.16 eV (53%) under the median of 4 laboratories' measurements, which span 1.4 eV. For SiO₂ on the polar faces of GaN, the HSE06 barrier for holes from GaN into amorphous SiO₂, at its (000-1) face, is 1.60 eV (60%) under the median of 2 laboratories' measurements, which span 1.1 eV. For SiO₂ on the polar faces of GaN, the HSE06 barrier for electrons from GaN into amorphous SiO₂, at its (0001) face, is 0.31 eV (11%) over one laboratory's measurement. For SiO₂ on the polar faces of GaN, the HSE06 barrier for electrons from GaN into amorphous SiO₂, at its (000-1) face, is 1.10 eV (52%) over one laboratory's measurement."], "members": [{"member": "at a depth of 0.7 Å (O153, which was bonded to two Ga and one Si)", "note": "At mid-gap HSE06 has the charge +2 when bare, and +2 with the passivant. In HSE06's charge +4 the passivant has left the vacancy's neighbours, and bonds only to O247 and O154. That charge's energies and levels are those of the open vacancy with the passivant beside it. In HSE06's charge +3 the passivant has left the vacancy's neighbours, and bonds only to O247 and O154. That charge's energies and levels are those of the open vacancy with the passivant beside it. Bare: In HSE06 these atoms have left their sites in the clean stack, by up to 2.9 Å: in charge −2, O243. The energies and levels of such a charge include that rearrangement.", "HSE06": 6.04, "HISS": 6.14, "r²SCAN": 6.12}, {"member": "at a depth of 1.2 Å (O241, which was bonded to one Ga and one Si)", "note": "At mid-gap HSE06 has the charge +2 when bare, and +2 with the passivant. In HSE06's charge +4 the passivant has left the vacancy's neighbours, and bonds only to O153 and O229. That charge's energies and levels are those of the open vacancy with the passivant beside it. In HSE06's charge +3 the passivant has left the vacancy's neighbours, and bonds only to O153 and O229. That charge's energies and levels are those of the open vacancy with the passivant beside it.", "HSE06": 5.32, "HISS": 5.38, "r²SCAN": 5.49}, {"member": "at a depth of 2.5 Å (O263, which was bonded to two Si)", "note": "At mid-gap HSE06 has the charge +2 when bare, and +2 with the passivant. In HSE06's charge +4 the passivant has left the vacancy's neighbours, and bonds only to O154 and O261. That charge's energies and levels are those of the open vacancy with the passivant beside it. Bare: In HSE06's charge +2 one of the stack's own H atoms has left its bond (Ga141–H155), which makes another defect. Its energy and levels include that reaction. With the passivant: In HSE06's charge +4 and +2 one of the stack's own H atoms has left its bond (Ga141–H155), which makes another defect. Its energy and levels include that reaction.", "HSE06": 5.71, "HISS": 5.75, "r²SCAN": 5.61}, {"member": "at a depth of 5.8 Å (O218, which was bonded to two Si)", "note": "At mid-gap HSE06 has the charge +2 when bare, and 0 with the passivant. In HSE06's charge +4 the passivant has left the vacancy's neighbours, and bonds only to O224 and O216. The vacancy has itself moved or spread, so that charge's energies and levels include a rearrangement, which the bare defect's may lack. Bare: In HSE06's charge +1 the stack has rebonded well beyond the defect, and an atom over 5 Å away has moved by over 1 Å. Its energy and levels include that rearrangement. With the passivant: In HSE06's charge +4 every held start rebonded, so that the defect left the site at which it was made, or spread into the glass. A level to a charge that stayed includes that rearrangement, which needn't be undone when the carrier returns. With the passivant: In HSE06 these atoms have left their sites in the clean stack, by up to 3.1 Å: in charge +2, Si203 and O224; in charge 0, Si203. The energies and levels of such a charge include that rearrangement."}]}, {"quantity": "the energy that passivation takes up, in eV, with atoms exchanged with their elements and the Fermi level at mid-gap in GaN", "methods_and_checks": ["Plane-wave PAW DFT, with waves that fade out about a cutoff of 510 eV and end at 561, the one k-point (¼, ¼, ¼) and 0.01 eV of Gaussian smearing. The meta-GGA r²SCAN and the screened hybrid HSE06 each relaxed all the atoms, at a fixed lattice. The learned potential PET-MAD proposed the forms. Each defect is in its lowest held charge, and a group such as OH is whole unless a note says otherwise. A layer's band edges are calculated apart, in the same functional on a k-mesh, and lined up by the potential at its inner atoms. They are the bulk material's, and lack a thin layer's confinement, though a monolayer's are those of the lone sheet. A crystal's have r²SCAN's shift from spin–orbit coupling, which nothing else has, and a glass's lie in the tails of its bands. Against 10 measured activation energies of H₂'s reaction with dangling bonds and of the H's loss, with zero-point terms, HSE06 was 0.35 eV off on average (16% of their size). That missed our marks, but beat predicting no change between like cases. The others' mean misses were: HISS 0.36 eV (17%), r²SCAN 0.39 eV (18%). At the Si and Ge of a channel, its barriers counted from H₂ in the gas were on average 0.33 eV too low (21%), and its energies to free an H atom 0.48 eV too high (18%). Some of the measured barriers count from H₂ dissolved in the oxide, which could move that first error by 0.1 eV (6%) either way. Those are all in Si, SiGe, SiC or SiO₂, and no other material's, passivant's or step's energy was checked. r²SCAN's anharmonic X–H stretches were on average 2.6% from 12 measured ones, some of them on free surfaces. That failed our check, as it did no better between like cases than predicting no change. Against 10 measured levels of dangling bonds at Si and SiC under SiO₂, HSE06 was 0.58 eV off on average (28% of the gap). That failed our check, as it did no better between like cases than predicting no change. On Si its +1/0 levels were on average 0.31 eV too low (28%), and its 0/−1 levels 0.13 eV too high (12%). On SiC those of a C adatom over a second-layer C, which may not be the measured centre, were 2.01 eV too high (62%). On the hollow site, which was tried afterwards, its +1/0 level was 0.43 eV too low (13%), and its 0/−1 level 0.92 eV too high (28%). Against 46 measured levels of main-group defects in bulk crystals, placed in the middle of such stacks' channels, HSE06 gave a value for 43, and was 0.13 eV off on average (7% of the gap). That missed our marks, but beat predicting no change between like cases. Against 24 measured levels of transition metals placed likewise, HSE06 was 0.18 eV off on average (13% of the gap). That passed our check. Against 9 measured levels in insulators, which are less surely assigned, HSE06 gave a value for 7, and was 0.54 eV off on average (8% of the insulator's calculated gap), mostly too low. That missed our marks, but beat predicting no change between like cases. Against 36 measured valence offsets at insulators, HSE06 was 0.73 eV off on average (36% of their size), mostly too low. That missed our marks, but beat predicting no change between like cases. HSE06's isotropic hyperfine couplings were a median of 22% from 9 measured ones. That missed our marks, but beat predicting no change between like cases. For SiO₂ on the polar faces of GaN, the HSE06 barrier for holes from GaN into amorphous SiO₂, at its (0001) face, is 1.16 eV (53%) under the median of 4 laboratories' measurements, which span 1.4 eV. For SiO₂ on the polar faces of GaN, the HSE06 barrier for holes from GaN into amorphous SiO₂, at its (000-1) face, is 1.60 eV (60%) under the median of 2 laboratories' measurements, which span 1.1 eV. For SiO₂ on the polar faces of GaN, the HSE06 barrier for electrons from GaN into amorphous SiO₂, at its (0001) face, is 0.31 eV (11%) over one laboratory's measurement. For SiO₂ on the polar faces of GaN, the HSE06 barrier for electrons from GaN into amorphous SiO₂, at its (000-1) face, is 1.10 eV (52%) over one laboratory's measurement."], "members": [{"member": "at a depth of 0.7 Å (O153, which was bonded to two Ga and one Si)", "note": "At mid-gap HSE06 has the charge +2 when bare, and +2 with the passivant. In HSE06's charge +4 the passivant has left the vacancy's neighbours, and bonds only to O247 and O154. That charge's energies and levels are those of the open vacancy with the passivant beside it. In HSE06's charge +3 the passivant has left the vacancy's neighbours, and bonds only to O247 and O154. That charge's energies and levels are those of the open vacancy with the passivant beside it. Bare: In HSE06 these atoms have left their sites in the clean stack, by up to 2.9 Å: in charge −2, O243. The energies and levels of such a charge include that rearrangement.", "HSE06": -1.51, "HISS": -1.62, "r²SCAN": -1.45}, {"member": "at a depth of 1.2 Å (O241, which was bonded to one Ga and one Si)", "note": "At mid-gap HSE06 has the charge +2 when bare, and +2 with the passivant. In HSE06's charge +4 the passivant has left the vacancy's neighbours, and bonds only to O153 and O229. That charge's energies and levels are those of the open vacancy with the passivant beside it. In HSE06's charge +3 the passivant has left the vacancy's neighbours, and bonds only to O153 and O229. That charge's energies and levels are those of the open vacancy with the passivant beside it.", "HSE06": -0.79, "HISS": -0.85, "r²SCAN": -0.82}, {"member": "at a depth of 2.5 Å (O263, which was bonded to two Si)", "note": "At mid-gap HSE06 has the charge +2 when bare, and +2 with the passivant. In HSE06's charge +4 the passivant has left the vacancy's neighbours, and bonds only to O154 and O261. That charge's energies and levels are those of the open vacancy with the passivant beside it. Bare: In HSE06's charge +2 one of the stack's own H atoms has left its bond (Ga141–H155), which makes another defect. Its energy and levels include that reaction. With the passivant: In HSE06's charge +4 and +2 one of the stack's own H atoms has left its bond (Ga141–H155), which makes another defect. Its energy and levels include that reaction."}, {"member": "at a depth of 5.8 Å (O218, which was bonded to two Si)", "note": "At mid-gap HSE06 has the charge +2 when bare, and 0 with the passivant. In HSE06's charge +4 the passivant has left the vacancy's neighbours, and bonds only to O224 and O216. The vacancy has itself moved or spread, so that charge's energies and levels include a rearrangement, which the bare defect's may lack. Bare: In HSE06's charge +1 the stack has rebonded well beyond the defect, and an atom over 5 Å away has moved by over 1 Å. Its energy and levels include that rearrangement. With the passivant: In HSE06's charge +4 every held start rebonded, so that the defect left the site at which it was made, or spread into the glass. A level to a charge that stayed includes that rearrangement, which needn't be undone when the carrier returns. With the passivant: In HSE06 these atoms have left their sites in the clean stack, by up to 3.1 Å: in charge +2, Si203 and O224; in charge 0, Si203. The energies and levels of such a charge include that rearrangement."}]}, {"quantity": "the level +4/+3 with the passivant, in eV over the valence edge of GaN", "methods_and_checks": ["Plane-wave PAW DFT, with waves that fade out about a cutoff of 510 eV and end at 561, the one k-point (¼, ¼, ¼) and 0.01 eV of Gaussian smearing. The meta-GGA r²SCAN and the screened hybrid HSE06 each relaxed all the atoms, at a fixed lattice. The learned potential PET-MAD proposed the forms. Each defect is in its lowest held charge, and a group such as OH is whole unless a note says otherwise. A layer's band edges are calculated apart, in the same functional on a k-mesh, and lined up by the potential at its inner atoms. They are the bulk material's, and lack a thin layer's confinement, though a monolayer's are those of the lone sheet. A crystal's have r²SCAN's shift from spin–orbit coupling, which nothing else has, and a glass's lie in the tails of its bands. Against 10 measured activation energies of H₂'s reaction with dangling bonds and of the H's loss, with zero-point terms, HSE06 was 0.35 eV off on average (16% of their size). That missed our marks, but beat predicting no change between like cases. The others' mean misses were: HISS 0.36 eV (17%), r²SCAN 0.39 eV (18%). At the Si and Ge of a channel, its barriers counted from H₂ in the gas were on average 0.33 eV too low (21%), and its energies to free an H atom 0.48 eV too high (18%). Some of the measured barriers count from H₂ dissolved in the oxide, which could move that first error by 0.1 eV (6%) either way. Those are all in Si, SiGe, SiC or SiO₂, and no other material's, passivant's or step's energy was checked. r²SCAN's anharmonic X–H stretches were on average 2.6% from 12 measured ones, some of them on free surfaces. That failed our check, as it did no better between like cases than predicting no change. Against 10 measured levels of dangling bonds at Si and SiC under SiO₂, HSE06 was 0.58 eV off on average (28% of the gap). That failed our check, as it did no better between like cases than predicting no change. On Si its +1/0 levels were on average 0.31 eV too low (28%), and its 0/−1 levels 0.13 eV too high (12%). On SiC those of a C adatom over a second-layer C, which may not be the measured centre, were 2.01 eV too high (62%). On the hollow site, which was tried afterwards, its +1/0 level was 0.43 eV too low (13%), and its 0/−1 level 0.92 eV too high (28%). Against 46 measured levels of main-group defects in bulk crystals, placed in the middle of such stacks' channels, HSE06 gave a value for 43, and was 0.13 eV off on average (7% of the gap). That missed our marks, but beat predicting no change between like cases. Against 24 measured levels of transition metals placed likewise, HSE06 was 0.18 eV off on average (13% of the gap). That passed our check. Against 9 measured levels in insulators, which are less surely assigned, HSE06 gave a value for 7, and was 0.54 eV off on average (8% of the insulator's calculated gap), mostly too low. That missed our marks, but beat predicting no change between like cases. Against 36 measured valence offsets at insulators, HSE06 was 0.73 eV off on average (36% of their size), mostly too low. That missed our marks, but beat predicting no change between like cases. HSE06's isotropic hyperfine couplings were a median of 22% from 9 measured ones. That missed our marks, but beat predicting no change between like cases. For SiO₂ on the polar faces of GaN, the HSE06 barrier for holes from GaN into amorphous SiO₂, at its (0001) face, is 1.16 eV (53%) under the median of 4 laboratories' measurements, which span 1.4 eV. For SiO₂ on the polar faces of GaN, the HSE06 barrier for holes from GaN into amorphous SiO₂, at its (000-1) face, is 1.60 eV (60%) under the median of 2 laboratories' measurements, which span 1.1 eV. For SiO₂ on the polar faces of GaN, the HSE06 barrier for electrons from GaN into amorphous SiO₂, at its (0001) face, is 0.31 eV (11%) over one laboratory's measurement. For SiO₂ on the polar faces of GaN, the HSE06 barrier for electrons from GaN into amorphous SiO₂, at its (000-1) face, is 1.10 eV (52%) over one laboratory's measurement."], "members": [{"member": "at a depth of 0.7 Å (O153, which was bonded to two Ga and one Si)", "note": "In HSE06 these two charges are never the lowest together. In HSE06's charge +4 the passivant has left the vacancy's neighbours, and bonds only to O247 and O154. That charge's energies and levels are those of the open vacancy with the passivant beside it. In HSE06's charge +3 the passivant has left the vacancy's neighbours, and bonds only to O247 and O154. That charge's energies and levels are those of the open vacancy with the passivant beside it. Bare: In HSE06 these atoms have left their sites in the clean stack, by up to 2.9 Å: in charge −2, O243. The energies and levels of such a charge include that rearrangement.", "HSE06": 1.9, "HISS": 2.31, "TASK": 1.32, "r²SCAN": 1.25}, {"member": "at a depth of 1.2 Å (O241, which was bonded to one Ga and one Si)", "note": "In HSE06 these two charges are never the lowest together. In HSE06's charge +4 the passivant has left the vacancy's neighbours, and bonds only to O153 and O229. That charge's energies and levels are those of the open vacancy with the passivant beside it. In HSE06's charge +3 the passivant has left the vacancy's neighbours, and bonds only to O153 and O229. That charge's energies and levels are those of the open vacancy with the passivant beside it.", "HSE06": 1.83, "HISS": 2.23, "TASK": 1.17, "r²SCAN": 1.16}], "agreement": {"margin": 0.05, "HISS against HSE06": {"on_each_member's_sign": {"agree": 2, "disagree": 0}, "on_each_pair's_order": {"agree": 1, "disagree": 0}, "mean_difference": 0.405, "mean_absolute_difference_as_percent_of_the_mean_size": 21.7, "mean_absolute_difference_in_changes_between_members_as_percent_of_their_mean_size": 14.3}, "TASK against HSE06": {"on_each_member's_sign": {"agree": 2, "disagree": 0}, "on_each_pair's_order": {"agree": 1, "disagree": 0}, "mean_difference": -0.62, "mean_absolute_difference_as_percent_of_the_mean_size": 33.2, "mean_absolute_difference_in_changes_between_members_as_percent_of_their_mean_size": 114.3}, "r²SCAN against HSE06": {"on_each_member's_sign": {"agree": 2, "disagree": 0}, "on_each_pair's_order": {"agree": 1, "disagree": 0}, "mean_difference": -0.66, "mean_absolute_difference_as_percent_of_the_mean_size": 35.4, "mean_absolute_difference_in_changes_between_members_as_percent_of_their_mean_size": 28.6}}}, {"quantity": "the level +4/+2 with the passivant, in eV over the valence edge of GaN", "methods_and_checks": ["Plane-wave PAW DFT, with waves that fade out about a cutoff of 510 eV and end at 561, the one k-point (¼, ¼, ¼) and 0.01 eV of Gaussian smearing. The meta-GGA r²SCAN and the screened hybrid HSE06 each relaxed all the atoms, at a fixed lattice. The learned potential PET-MAD proposed the forms. Each defect is in its lowest held charge, and a group such as OH is whole unless a note says otherwise. A layer's band edges are calculated apart, in the same functional on a k-mesh, and lined up by the potential at its inner atoms. They are the bulk material's, and lack a thin layer's confinement, though a monolayer's are those of the lone sheet. A crystal's have r²SCAN's shift from spin–orbit coupling, which nothing else has, and a glass's lie in the tails of its bands. Against 10 measured activation energies of H₂'s reaction with dangling bonds and of the H's loss, with zero-point terms, HSE06 was 0.35 eV off on average (16% of their size). That missed our marks, but beat predicting no change between like cases. The others' mean misses were: HISS 0.36 eV (17%), r²SCAN 0.39 eV (18%). At the Si and Ge of a channel, its barriers counted from H₂ in the gas were on average 0.33 eV too low (21%), and its energies to free an H atom 0.48 eV too high (18%). Some of the measured barriers count from H₂ dissolved in the oxide, which could move that first error by 0.1 eV (6%) either way. Those are all in Si, SiGe, SiC or SiO₂, and no other material's, passivant's or step's energy was checked. r²SCAN's anharmonic X–H stretches were on average 2.6% from 12 measured ones, some of them on free surfaces. That failed our check, as it did no better between like cases than predicting no change. Against 10 measured levels of dangling bonds at Si and SiC under SiO₂, HSE06 was 0.58 eV off on average (28% of the gap). That failed our check, as it did no better between like cases than predicting no change. On Si its +1/0 levels were on average 0.31 eV too low (28%), and its 0/−1 levels 0.13 eV too high (12%). On SiC those of a C adatom over a second-layer C, which may not be the measured centre, were 2.01 eV too high (62%). On the hollow site, which was tried afterwards, its +1/0 level was 0.43 eV too low (13%), and its 0/−1 level 0.92 eV too high (28%). Against 46 measured levels of main-group defects in bulk crystals, placed in the middle of such stacks' channels, HSE06 gave a value for 43, and was 0.13 eV off on average (7% of the gap). That missed our marks, but beat predicting no change between like cases. Against 24 measured levels of transition metals placed likewise, HSE06 was 0.18 eV off on average (13% of the gap). That passed our check. Against 9 measured levels in insulators, which are less surely assigned, HSE06 gave a value for 7, and was 0.54 eV off on average (8% of the insulator's calculated gap), mostly too low. That missed our marks, but beat predicting no change between like cases. Against 36 measured valence offsets at insulators, HSE06 was 0.73 eV off on average (36% of their size), mostly too low. That missed our marks, but beat predicting no change between like cases. HSE06's isotropic hyperfine couplings were a median of 22% from 9 measured ones. That missed our marks, but beat predicting no change between like cases. For SiO₂ on the polar faces of GaN, the HSE06 barrier for holes from GaN into amorphous SiO₂, at its (0001) face, is 1.16 eV (53%) under the median of 4 laboratories' measurements, which span 1.4 eV. For SiO₂ on the polar faces of GaN, the HSE06 barrier for holes from GaN into amorphous SiO₂, at its (000-1) face, is 1.60 eV (60%) under the median of 2 laboratories' measurements, which span 1.1 eV. For SiO₂ on the polar faces of GaN, the HSE06 barrier for electrons from GaN into amorphous SiO₂, at its (0001) face, is 0.31 eV (11%) over one laboratory's measurement. For SiO₂ on the polar faces of GaN, the HSE06 barrier for electrons from GaN into amorphous SiO₂, at its (000-1) face, is 1.10 eV (52%) over one laboratory's measurement."], "members": [{"member": "at a depth of 0.7 Å (O153, which was bonded to two Ga and one Si)", "note": "In HSE06's charge +4 the passivant has left the vacancy's neighbours, and bonds only to O247 and O154. That charge's energies and levels are those of the open vacancy with the passivant beside it. In HSE06's charge +3 the passivant has left the vacancy's neighbours, and bonds only to O247 and O154. That charge's energies and levels are those of the open vacancy with the passivant beside it. Bare: In HSE06 these atoms have left their sites in the clean stack, by up to 2.9 Å: in charge −2, O243. The energies and levels of such a charge include that rearrangement.", "HSE06": 0.55, "HISS": 0.88, "TASK": -0.27, "r²SCAN": -0.04}, {"member": "at a depth of 1.2 Å (O241, which was bonded to one Ga and one Si)", "note": "In HSE06's charge +4 the passivant has left the vacancy's neighbours, and bonds only to O153 and O229. That charge's energies and levels are those of the open vacancy with the passivant beside it. In HSE06's charge +3 the passivant has left the vacancy's neighbours, and bonds only to O153 and O229. That charge's energies and levels are those of the open vacancy with the passivant beside it.", "HISS": 1.57, "TASK": 0.49}, {"member": "at a depth of 2.5 Å (O263, which was bonded to two Si)", "note": "In HSE06's charge +4 the passivant has left the vacancy's neighbours, and bonds only to O154 and O261. That charge's energies and levels are those of the open vacancy with the passivant beside it. Bare: In HSE06's charge +2 one of the stack's own H atoms has left its bond (Ga141–H155), which makes another defect. Its energy and levels include that reaction. With the passivant: In HSE06's charge +4 and +2 one of the stack's own H atoms has left its bond (Ga141–H155), which makes another defect. Its energy and levels include that reaction.", "HSE06": 1.37, "HISS": 1.78, "TASK": 0.6, "r²SCAN": 0.73}, {"member": "at a depth of 5.8 Å (O218, which was bonded to two Si)", "note": "In HSE06's charge +4 the passivant has left the vacancy's neighbours, and bonds only to O224 and O216. The vacancy has itself moved or spread, so that charge's energies and levels include a rearrangement, which the bare defect's may lack. Bare: In HSE06's charge +1 the stack has rebonded well beyond the defect, and an atom over 5 Å away has moved by over 1 Å. Its energy and levels include that rearrangement. With the passivant: In HSE06's charge +4 every held start rebonded, so that the defect left the site at which it was made, or spread into the glass. A level to a charge that stayed includes that rearrangement, which needn't be undone when the carrier returns. With the passivant: In HSE06 these atoms have left their sites in the clean stack, by up to 3.1 Å: in charge +2, Si203 and O224; in charge 0, Si203. The energies and levels of such a charge include that rearrangement.", "HSE06": 0.96, "HISS": 1.36, "r²SCAN": 0.4}]}, {"quantity": "the level +3/+2 with the passivant, in eV over the valence edge of GaN", "methods_and_checks": ["Plane-wave PAW DFT, with waves that fade out about a cutoff of 510 eV and end at 561, the one k-point (¼, ¼, ¼) and 0.01 eV of Gaussian smearing. The meta-GGA r²SCAN and the screened hybrid HSE06 each relaxed all the atoms, at a fixed lattice. The learned potential PET-MAD proposed the forms. Each defect is in its lowest held charge, and a group such as OH is whole unless a note says otherwise. A layer's band edges are calculated apart, in the same functional on a k-mesh, and lined up by the potential at its inner atoms. They are the bulk material's, and lack a thin layer's confinement, though a monolayer's are those of the lone sheet. A crystal's have r²SCAN's shift from spin–orbit coupling, which nothing else has, and a glass's lie in the tails of its bands. Against 10 measured activation energies of H₂'s reaction with dangling bonds and of the H's loss, with zero-point terms, HSE06 was 0.35 eV off on average (16% of their size). That missed our marks, but beat predicting no change between like cases. The others' mean misses were: HISS 0.36 eV (17%), r²SCAN 0.39 eV (18%). At the Si and Ge of a channel, its barriers counted from H₂ in the gas were on average 0.33 eV too low (21%), and its energies to free an H atom 0.48 eV too high (18%). Some of the measured barriers count from H₂ dissolved in the oxide, which could move that first error by 0.1 eV (6%) either way. Those are all in Si, SiGe, SiC or SiO₂, and no other material's, passivant's or step's energy was checked. r²SCAN's anharmonic X–H stretches were on average 2.6% from 12 measured ones, some of them on free surfaces. That failed our check, as it did no better between like cases than predicting no change. Against 10 measured levels of dangling bonds at Si and SiC under SiO₂, HSE06 was 0.58 eV off on average (28% of the gap). That failed our check, as it did no better between like cases than predicting no change. On Si its +1/0 levels were on average 0.31 eV too low (28%), and its 0/−1 levels 0.13 eV too high (12%). On SiC those of a C adatom over a second-layer C, which may not be the measured centre, were 2.01 eV too high (62%). On the hollow site, which was tried afterwards, its +1/0 level was 0.43 eV too low (13%), and its 0/−1 level 0.92 eV too high (28%). Against 46 measured levels of main-group defects in bulk crystals, placed in the middle of such stacks' channels, HSE06 gave a value for 43, and was 0.13 eV off on average (7% of the gap). That missed our marks, but beat predicting no change between like cases. Against 24 measured levels of transition metals placed likewise, HSE06 was 0.18 eV off on average (13% of the gap). That passed our check. Against 9 measured levels in insulators, which are less surely assigned, HSE06 gave a value for 7, and was 0.54 eV off on average (8% of the insulator's calculated gap), mostly too low. That missed our marks, but beat predicting no change between like cases. Against 36 measured valence offsets at insulators, HSE06 was 0.73 eV off on average (36% of their size), mostly too low. That missed our marks, but beat predicting no change between like cases. HSE06's isotropic hyperfine couplings were a median of 22% from 9 measured ones. That missed our marks, but beat predicting no change between like cases. For SiO₂ on the polar faces of GaN, the HSE06 barrier for holes from GaN into amorphous SiO₂, at its (0001) face, is 1.16 eV (53%) under the median of 4 laboratories' measurements, which span 1.4 eV. For SiO₂ on the polar faces of GaN, the HSE06 barrier for holes from GaN into amorphous SiO₂, at its (000-1) face, is 1.60 eV (60%) under the median of 2 laboratories' measurements, which span 1.1 eV. For SiO₂ on the polar faces of GaN, the HSE06 barrier for electrons from GaN into amorphous SiO₂, at its (0001) face, is 0.31 eV (11%) over one laboratory's measurement. For SiO₂ on the polar faces of GaN, the HSE06 barrier for electrons from GaN into amorphous SiO₂, at its (000-1) face, is 1.10 eV (52%) over one laboratory's measurement."], "members": [{"member": "at a depth of 0.7 Å (O153, which was bonded to two Ga and one Si)", "note": "In HSE06 these two charges are never the lowest together. In HSE06's charge +4 the passivant has left the vacancy's neighbours, and bonds only to O247 and O154. That charge's energies and levels are those of the open vacancy with the passivant beside it. In HSE06's charge +3 the passivant has left the vacancy's neighbours, and bonds only to O247 and O154. That charge's energies and levels are those of the open vacancy with the passivant beside it. Bare: In HSE06 these atoms have left their sites in the clean stack, by up to 2.9 Å: in charge −2, O243. The energies and levels of such a charge include that rearrangement.", "HSE06": -0.8, "TASK": -1.86}, {"member": "at a depth of 1.2 Å (O241, which was bonded to one Ga and one Si)", "note": "In HSE06 these two charges are never the lowest together. In HSE06's charge +4 the passivant has left the vacancy's neighbours, and bonds only to O153 and O229. That charge's energies and levels are those of the open vacancy with the passivant beside it. In HSE06's charge +3 the passivant has left the vacancy's neighbours, and bonds only to O153 and O229. That charge's energies and levels are those of the open vacancy with the passivant beside it.", "HISS": 0.9, "r²SCAN": -0.09}]}, {"quantity": "the level +2/+1 with the passivant, in eV over the valence edge of GaN", "methods_and_checks": ["Plane-wave PAW DFT, with waves that fade out about a cutoff of 510 eV and end at 561, the one k-point (¼, ¼, ¼) and 0.01 eV of Gaussian smearing. The meta-GGA r²SCAN and the screened hybrid HSE06 each relaxed all the atoms, at a fixed lattice. The learned potential PET-MAD proposed the forms. Each defect is in its lowest held charge, and a group such as OH is whole unless a note says otherwise. A layer's band edges are calculated apart, in the same functional on a k-mesh, and lined up by the potential at its inner atoms. They are the bulk material's, and lack a thin layer's confinement, though a monolayer's are those of the lone sheet. A crystal's have r²SCAN's shift from spin–orbit coupling, which nothing else has, and a glass's lie in the tails of its bands. Against 10 measured activation energies of H₂'s reaction with dangling bonds and of the H's loss, with zero-point terms, HSE06 was 0.35 eV off on average (16% of their size). That missed our marks, but beat predicting no change between like cases. The others' mean misses were: HISS 0.36 eV (17%), r²SCAN 0.39 eV (18%). At the Si and Ge of a channel, its barriers counted from H₂ in the gas were on average 0.33 eV too low (21%), and its energies to free an H atom 0.48 eV too high (18%). Some of the measured barriers count from H₂ dissolved in the oxide, which could move that first error by 0.1 eV (6%) either way. Those are all in Si, SiGe, SiC or SiO₂, and no other material's, passivant's or step's energy was checked. r²SCAN's anharmonic X–H stretches were on average 2.6% from 12 measured ones, some of them on free surfaces. That failed our check, as it did no better between like cases than predicting no change. Against 10 measured levels of dangling bonds at Si and SiC under SiO₂, HSE06 was 0.58 eV off on average (28% of the gap). That failed our check, as it did no better between like cases than predicting no change. On Si its +1/0 levels were on average 0.31 eV too low (28%), and its 0/−1 levels 0.13 eV too high (12%). On SiC those of a C adatom over a second-layer C, which may not be the measured centre, were 2.01 eV too high (62%). On the hollow site, which was tried afterwards, its +1/0 level was 0.43 eV too low (13%), and its 0/−1 level 0.92 eV too high (28%). Against 46 measured levels of main-group defects in bulk crystals, placed in the middle of such stacks' channels, HSE06 gave a value for 43, and was 0.13 eV off on average (7% of the gap). That missed our marks, but beat predicting no change between like cases. Against 24 measured levels of transition metals placed likewise, HSE06 was 0.18 eV off on average (13% of the gap). That passed our check. Against 9 measured levels in insulators, which are less surely assigned, HSE06 gave a value for 7, and was 0.54 eV off on average (8% of the insulator's calculated gap), mostly too low. That missed our marks, but beat predicting no change between like cases. Against 36 measured valence offsets at insulators, HSE06 was 0.73 eV off on average (36% of their size), mostly too low. That missed our marks, but beat predicting no change between like cases. HSE06's isotropic hyperfine couplings were a median of 22% from 9 measured ones. That missed our marks, but beat predicting no change between like cases. For SiO₂ on the polar faces of GaN, the HSE06 barrier for holes from GaN into amorphous SiO₂, at its (0001) face, is 1.16 eV (53%) under the median of 4 laboratories' measurements, which span 1.4 eV. For SiO₂ on the polar faces of GaN, the HSE06 barrier for holes from GaN into amorphous SiO₂, at its (000-1) face, is 1.60 eV (60%) under the median of 2 laboratories' measurements, which span 1.1 eV. For SiO₂ on the polar faces of GaN, the HSE06 barrier for electrons from GaN into amorphous SiO₂, at its (0001) face, is 0.31 eV (11%) over one laboratory's measurement. For SiO₂ on the polar faces of GaN, the HSE06 barrier for electrons from GaN into amorphous SiO₂, at its (000-1) face, is 1.10 eV (52%) over one laboratory's measurement."], "members": [{"member": "at a depth of 0.7 Å (O153, which was bonded to two Ga and one Si)", "note": "In HSE06 these two charges are never the lowest together. In HSE06's charge +4 the passivant has left the vacancy's neighbours, and bonds only to O247 and O154. That charge's energies and levels are those of the open vacancy with the passivant beside it. In HSE06's charge +3 the passivant has left the vacancy's neighbours, and bonds only to O247 and O154. That charge's energies and levels are those of the open vacancy with the passivant beside it. Bare: In HSE06 these atoms have left their sites in the clean stack, by up to 2.9 Å: in charge −2, O243. The energies and levels of such a charge include that rearrangement.", "HSE06": 2.46, "HISS": 2.92, "TASK": 1.85, "r²SCAN": 1.79}, {"member": "at a depth of 1.2 Å (O241, which was bonded to one Ga and one Si)", "note": "In HSE06 these two charges are never the lowest together. In HSE06's charge +4 the passivant has left the vacancy's neighbours, and bonds only to O153 and O229. That charge's energies and levels are those of the open vacancy with the passivant beside it. In HSE06's charge +3 the passivant has left the vacancy's neighbours, and bonds only to O153 and O229. That charge's energies and levels are those of the open vacancy with the passivant beside it.", "HSE06": 2.65, "HISS": 3.08, "TASK": 2.22, "r²SCAN": 2.0}], "agreement": {"margin": 0.05, "HISS against HSE06": {"on_each_member's_sign": {"agree": 2, "disagree": 0}, "on_each_pair's_order": {"agree": 1, "disagree": 0}, "mean_difference": 0.445, "mean_absolute_difference_as_percent_of_the_mean_size": 17.4, "mean_absolute_difference_in_changes_between_members_as_percent_of_their_mean_size": 15.8}, "TASK against HSE06": {"on_each_member's_sign": {"agree": 2, "disagree": 0}, "on_each_pair's_order": {"agree": 1, "disagree": 0}, "mean_difference": -0.52, "mean_absolute_difference_as_percent_of_the_mean_size": 20.4, "mean_absolute_difference_in_changes_between_members_as_percent_of_their_mean_size": 94.7}, "r²SCAN against HSE06": {"on_each_member's_sign": {"agree": 2, "disagree": 0}, "on_each_pair's_order": {"agree": 1, "disagree": 0}, "mean_difference": -0.66, "mean_absolute_difference_as_percent_of_the_mean_size": 25.8, "mean_absolute_difference_in_changes_between_members_as_percent_of_their_mean_size": 10.5}}}, {"quantity": "the level +2/0 with the passivant, in eV over the valence edge of GaN", "methods_and_checks": ["Plane-wave PAW DFT, with waves that fade out about a cutoff of 510 eV and end at 561, the one k-point (¼, ¼, ¼) and 0.01 eV of Gaussian smearing. The meta-GGA r²SCAN and the screened hybrid HSE06 each relaxed all the atoms, at a fixed lattice. The learned potential PET-MAD proposed the forms. Each defect is in its lowest held charge, and a group such as OH is whole unless a note says otherwise. A layer's band edges are calculated apart, in the same functional on a k-mesh, and lined up by the potential at its inner atoms. They are the bulk material's, and lack a thin layer's confinement, though a monolayer's are those of the lone sheet. A crystal's have r²SCAN's shift from spin–orbit coupling, which nothing else has, and a glass's lie in the tails of its bands. Against 10 measured activation energies of H₂'s reaction with dangling bonds and of the H's loss, with zero-point terms, HSE06 was 0.35 eV off on average (16% of their size). That missed our marks, but beat predicting no change between like cases. The others' mean misses were: HISS 0.36 eV (17%), r²SCAN 0.39 eV (18%). At the Si and Ge of a channel, its barriers counted from H₂ in the gas were on average 0.33 eV too low (21%), and its energies to free an H atom 0.48 eV too high (18%). Some of the measured barriers count from H₂ dissolved in the oxide, which could move that first error by 0.1 eV (6%) either way. Those are all in Si, SiGe, SiC or SiO₂, and no other material's, passivant's or step's energy was checked. r²SCAN's anharmonic X–H stretches were on average 2.6% from 12 measured ones, some of them on free surfaces. That failed our check, as it did no better between like cases than predicting no change. Against 10 measured levels of dangling bonds at Si and SiC under SiO₂, HSE06 was 0.58 eV off on average (28% of the gap). That failed our check, as it did no better between like cases than predicting no change. On Si its +1/0 levels were on average 0.31 eV too low (28%), and its 0/−1 levels 0.13 eV too high (12%). On SiC those of a C adatom over a second-layer C, which may not be the measured centre, were 2.01 eV too high (62%). On the hollow site, which was tried afterwards, its +1/0 level was 0.43 eV too low (13%), and its 0/−1 level 0.92 eV too high (28%). Against 46 measured levels of main-group defects in bulk crystals, placed in the middle of such stacks' channels, HSE06 gave a value for 43, and was 0.13 eV off on average (7% of the gap). That missed our marks, but beat predicting no change between like cases. Against 24 measured levels of transition metals placed likewise, HSE06 was 0.18 eV off on average (13% of the gap). That passed our check. Against 9 measured levels in insulators, which are less surely assigned, HSE06 gave a value for 7, and was 0.54 eV off on average (8% of the insulator's calculated gap), mostly too low. That missed our marks, but beat predicting no change between like cases. Against 36 measured valence offsets at insulators, HSE06 was 0.73 eV off on average (36% of their size), mostly too low. That missed our marks, but beat predicting no change between like cases. HSE06's isotropic hyperfine couplings were a median of 22% from 9 measured ones. That missed our marks, but beat predicting no change between like cases. For SiO₂ on the polar faces of GaN, the HSE06 barrier for holes from GaN into amorphous SiO₂, at its (0001) face, is 1.16 eV (53%) under the median of 4 laboratories' measurements, which span 1.4 eV. For SiO₂ on the polar faces of GaN, the HSE06 barrier for holes from GaN into amorphous SiO₂, at its (000-1) face, is 1.60 eV (60%) under the median of 2 laboratories' measurements, which span 1.1 eV. For SiO₂ on the polar faces of GaN, the HSE06 barrier for electrons from GaN into amorphous SiO₂, at its (0001) face, is 0.31 eV (11%) over one laboratory's measurement. For SiO₂ on the polar faces of GaN, the HSE06 barrier for electrons from GaN into amorphous SiO₂, at its (000-1) face, is 1.10 eV (52%) over one laboratory's measurement."], "members": [{"member": "at a depth of 0.7 Å (O153, which was bonded to two Ga and one Si)", "note": "In HSE06's charge +4 the passivant has left the vacancy's neighbours, and bonds only to O247 and O154. That charge's energies and levels are those of the open vacancy with the passivant beside it. In HSE06's charge +3 the passivant has left the vacancy's neighbours, and bonds only to O247 and O154. That charge's energies and levels are those of the open vacancy with the passivant beside it. Bare: In HSE06 these atoms have left their sites in the clean stack, by up to 2.9 Å: in charge −2, O243. The energies and levels of such a charge include that rearrangement.", "HSE06": 1.88, "HISS": 2.3, "TASK": 1.1, "r²SCAN": 1.22}, {"member": "at a depth of 1.2 Å (O241, which was bonded to one Ga and one Si)", "note": "In HSE06's charge +4 the passivant has left the vacancy's neighbours, and bonds only to O153 and O229. That charge's energies and levels are those of the open vacancy with the passivant beside it. In HSE06's charge +3 the passivant has left the vacancy's neighbours, and bonds only to O153 and O229. That charge's energies and levels are those of the open vacancy with the passivant beside it.", "HSE06": 2.2, "HISS": 2.6, "TASK": 1.64, "r²SCAN": 1.56}, {"member": "at a depth of 2.5 Å (O263, which was bonded to two Si)", "note": "In HSE06's charge +4 the passivant has left the vacancy's neighbours, and bonds only to O154 and O261. That charge's energies and levels are those of the open vacancy with the passivant beside it. Bare: In HSE06's charge +2 one of the stack's own H atoms has left its bond (Ga141–H155), which makes another defect. Its energy and levels include that reaction. With the passivant: In HSE06's charge +4 and +2 one of the stack's own H atoms has left its bond (Ga141–H155), which makes another defect. Its energy and levels include that reaction.", "HSE06": 2.0, "HISS": 2.4, "TASK": 1.37, "r²SCAN": 1.35}, {"member": "at a depth of 5.8 Å (O218, which was bonded to two Si)", "note": "In HSE06's charge +4 the passivant has left the vacancy's neighbours, and bonds only to O224 and O216. The vacancy has itself moved or spread, so that charge's energies and levels include a rearrangement, which the bare defect's may lack. Bare: In HSE06's charge +1 the stack has rebonded well beyond the defect, and an atom over 5 Å away has moved by over 1 Å. Its energy and levels include that rearrangement. With the passivant: In HSE06's charge +4 every held start rebonded, so that the defect left the site at which it was made, or spread into the glass. A level to a charge that stayed includes that rearrangement, which needn't be undone when the carrier returns. With the passivant: In HSE06 these atoms have left their sites in the clean stack, by up to 3.1 Å: in charge +2, Si203 and O224; in charge 0, Si203. The energies and levels of such a charge include that rearrangement.", "HSE06": 1.41, "HISS": 1.74, "TASK": 0.71, "r²SCAN": 0.8}], "agreement": {"margin": 0.05, "HISS against HSE06": {"on_each_member's_sign": {"agree": 4, "disagree": 0}, "on_each_pair's_order": {"agree": 6, "disagree": 0}, "mean_difference": 0.387, "mean_absolute_difference_as_percent_of_the_mean_size": 20.7, "mean_absolute_difference_in_changes_between_members_as_percent_of_their_mean_size": 10.8}, "TASK against HSE06": {"on_each_member's_sign": {"agree": 4, "disagree": 0}, "on_each_pair's_order": {"agree": 6, "disagree": 0}, "mean_difference": -0.667, "mean_absolute_difference_as_percent_of_the_mean_size": 35.6, "mean_absolute_difference_in_changes_between_members_as_percent_of_their_mean_size": 29.3}, "r²SCAN against HSE06": {"on_each_member's_sign": {"agree": 4, "disagree": 0}, "on_each_pair's_order": {"agree": 6, "disagree": 0}, "mean_difference": -0.64, "mean_absolute_difference_as_percent_of_the_mean_size": 34.2, "mean_absolute_difference_in_changes_between_members_as_percent_of_their_mean_size": 6.4}}}, {"quantity": "the level +1/0 with the passivant, in eV over the valence edge of GaN", "methods_and_checks": ["Plane-wave PAW DFT, with waves that fade out about a cutoff of 510 eV and end at 561, the one k-point (¼, ¼, ¼) and 0.01 eV of Gaussian smearing. The meta-GGA r²SCAN and the screened hybrid HSE06 each relaxed all the atoms, at a fixed lattice. The learned potential PET-MAD proposed the forms. Each defect is in its lowest held charge, and a group such as OH is whole unless a note says otherwise. A layer's band edges are calculated apart, in the same functional on a k-mesh, and lined up by the potential at its inner atoms. They are the bulk material's, and lack a thin layer's confinement, though a monolayer's are those of the lone sheet. A crystal's have r²SCAN's shift from spin–orbit coupling, which nothing else has, and a glass's lie in the tails of its bands. Against 10 measured activation energies of H₂'s reaction with dangling bonds and of the H's loss, with zero-point terms, HSE06 was 0.35 eV off on average (16% of their size). That missed our marks, but beat predicting no change between like cases. The others' mean misses were: HISS 0.36 eV (17%), r²SCAN 0.39 eV (18%). At the Si and Ge of a channel, its barriers counted from H₂ in the gas were on average 0.33 eV too low (21%), and its energies to free an H atom 0.48 eV too high (18%). Some of the measured barriers count from H₂ dissolved in the oxide, which could move that first error by 0.1 eV (6%) either way. Those are all in Si, SiGe, SiC or SiO₂, and no other material's, passivant's or step's energy was checked. r²SCAN's anharmonic X–H stretches were on average 2.6% from 12 measured ones, some of them on free surfaces. That failed our check, as it did no better between like cases than predicting no change. Against 10 measured levels of dangling bonds at Si and SiC under SiO₂, HSE06 was 0.58 eV off on average (28% of the gap). That failed our check, as it did no better between like cases than predicting no change. On Si its +1/0 levels were on average 0.31 eV too low (28%), and its 0/−1 levels 0.13 eV too high (12%). On SiC those of a C adatom over a second-layer C, which may not be the measured centre, were 2.01 eV too high (62%). On the hollow site, which was tried afterwards, its +1/0 level was 0.43 eV too low (13%), and its 0/−1 level 0.92 eV too high (28%). Against 46 measured levels of main-group defects in bulk crystals, placed in the middle of such stacks' channels, HSE06 gave a value for 43, and was 0.13 eV off on average (7% of the gap). That missed our marks, but beat predicting no change between like cases. Against 24 measured levels of transition metals placed likewise, HSE06 was 0.18 eV off on average (13% of the gap). That passed our check. Against 9 measured levels in insulators, which are less surely assigned, HSE06 gave a value for 7, and was 0.54 eV off on average (8% of the insulator's calculated gap), mostly too low. That missed our marks, but beat predicting no change between like cases. Against 36 measured valence offsets at insulators, HSE06 was 0.73 eV off on average (36% of their size), mostly too low. That missed our marks, but beat predicting no change between like cases. HSE06's isotropic hyperfine couplings were a median of 22% from 9 measured ones. That missed our marks, but beat predicting no change between like cases. For SiO₂ on the polar faces of GaN, the HSE06 barrier for holes from GaN into amorphous SiO₂, at its (0001) face, is 1.16 eV (53%) under the median of 4 laboratories' measurements, which span 1.4 eV. For SiO₂ on the polar faces of GaN, the HSE06 barrier for holes from GaN into amorphous SiO₂, at its (000-1) face, is 1.60 eV (60%) under the median of 2 laboratories' measurements, which span 1.1 eV. For SiO₂ on the polar faces of GaN, the HSE06 barrier for electrons from GaN into amorphous SiO₂, at its (0001) face, is 0.31 eV (11%) over one laboratory's measurement. For SiO₂ on the polar faces of GaN, the HSE06 barrier for electrons from GaN into amorphous SiO₂, at its (000-1) face, is 1.10 eV (52%) over one laboratory's measurement."], "members": [{"member": "at a depth of 0.7 Å (O153, which was bonded to two Ga and one Si)", "note": "In HSE06 these two charges are never the lowest together. In HSE06's charge +4 the passivant has left the vacancy's neighbours, and bonds only to O247 and O154. That charge's energies and levels are those of the open vacancy with the passivant beside it. In HSE06's charge +3 the passivant has left the vacancy's neighbours, and bonds only to O247 and O154. That charge's energies and levels are those of the open vacancy with the passivant beside it. Bare: In HSE06 these atoms have left their sites in the clean stack, by up to 2.9 Å: in charge −2, O243. The energies and levels of such a charge include that rearrangement.", "HISS": 1.68, "TASK": 0.35, "r²SCAN": 0.65}, {"member": "at a depth of 1.2 Å (O241, which was bonded to one Ga and one Si)", "note": "In HSE06 these two charges are never the lowest together. In HSE06's charge +4 the passivant has left the vacancy's neighbours, and bonds only to O153 and O229. That charge's energies and levels are those of the open vacancy with the passivant beside it. In HSE06's charge +3 the passivant has left the vacancy's neighbours, and bonds only to O153 and O229. That charge's energies and levels are those of the open vacancy with the passivant beside it.", "HSE06": 1.74, "HISS": 2.13, "TASK": 1.06, "r²SCAN": 1.12}]}]}